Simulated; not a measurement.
{"formula": "BiMgRh2O6", "space_group": "R3", "property": "electric field gradients and quadrupole couplings", "method": {"name": "r²SCAN", "program": "dft", "known_error": "In our tests on 74 crystals, none a known magnet or with a U, 83 quadrupole couplings lay typically 10% from the measured ones, but small ones can be far off, and in four salts with nearly degenerate d orbitals Fe's Mössbauer splittings were mostly 1.6 to 3 times too large."}, "notes": ["The gradients are for atoms at rest. Vzz is the tensor's principal value of largest size. A coupling is the size of eQVzz/h, for the isotope's tabulated quadrupole moment Q (Stone, IAEA, INDC(NDS)-0833, 2021, and for Bi arXiv:2503.19488). A site's number counts its element's sites in the structure's order. The gradients are calculated with harder PAW data than usual, which can change the gradients at elements other than Bi by about a tenth.", "Spin–orbit coupling is left out, which can move the gradients at and beside Bi. In our tests it moved some heavy elements' by next to nothing, and Bi's in Bi₂Se₃ by over half.", "The gradients are those of the magnetic state, whose order, uneven filling of the orbitals or slight distortion can give a site a gradient or an asymmetry that the structure's symmetry forbids. Where it makes a site's atoms differ, the largest is given. An NQR line leaves out the hyperfine field of that order, which would split it.", "The remaining notes are on the crystal's structure and ground state.", "Without a U, r²SCAN can turn an insulating oxide or halide with moments into a metal.", "r²SCAN can give a metal moments that are too large, or that the real one lacks, and can choose the wrong order."], "caution": "Some of these results are doubtful; see the notes after them.", "values": {"sites": {"Bi": {"Vzz_1e21_V_per_m2": 20.0, "asymmetry": 0.0, "Vzz_axis": "along c", "isotope": "209Bi", "quadrupole_coupling_size_MHz": 204, "highest_NQR_line_MHz": 34.0}, "Mg": {"Vzz_1e21_V_per_m2": 0.91, "asymmetry": 0.0, "isotope": "25Mg", "quadrupole_coupling_size_MHz": 4.39, "highest_NQR_line_MHz": 1.32}, "Rh1": {"Vzz_1e21_V_per_m2": -2.35, "asymmetry": 0.0}, "Rh2": {"Vzz_1e21_V_per_m2": 0.68, "asymmetry": 0.0}, "O1": {"Vzz_1e21_V_per_m2": 8.07, "asymmetry": 0.06, "isotope": "17O", "quadrupole_coupling_size_MHz": 4.99, "highest_NQR_line_MHz": 1.5}, "O2": {"Vzz_1e21_V_per_m2": -9.21, "asymmetry": 0.86, "isotope": "17O", "quadrupole_coupling_size_MHz": 5.7, "highest_NQR_line_MHz": 1.54}}}, "structure": {"cell": {"a": 5.4, "c": 13.568}, "sites": [["Bi", "3a", 0, 0, 0], ["Mg", "3a", 0, 0, 0.4866], ["Rh", "3a", 0, 0, 0.2756], ["Rh", "3a", 0, 0, 0.7792], ["O", "9b", 0.0218, 0.7125, 0.8727], ["O", "9b", 0.0289, 0.4127, 0.042]], "relaxed_in": "r²SCAN", "starting_structure": "a calculated one from the Alexandria database"}, "ground_state": {"method": "r²SCAN", "program": "dft", "energy_above_hull_meV_per_atom": 91, "magnetic_order": "ferromagnetic", "kind_of_order_is_decided_in_this_method": false}, "notes_on_the_results": {"notes": ["By Löwdin's projections, Bi's p orbital along the axis of Vzz holds 0.53 electrons, and the two across it 0.54 each on average. These counts move charge from anions to cations, so they compare only between sites with like neighbours, and to about 0.03 electron. In our tests an imbalance of under 0.2 electron followed the gradient poorly.", "At Mg, Rh1, Rh2, O1 and O2, a coarser mesh of k-points may change the gradient by up to a quarter, or by 0.04 × 10²¹ V/m² where it is small.", "Where the asymmetry is near 1, Vzz's sign and axis say little.", "The remaining notes are on the crystal's structure and ground state.", "The magnetic order is undecided, since the lowest states are too close to rank with confidence."]}, "run_times": {"this_property": ["r²SCAN single point with electric field gradients, 2 runs (10 atoms, spin-polarised, 800 eV cutoff): 3.3 min (12×12×12 k-mesh) and 3.5 min (15×15×15 k-mesh) on 16 vCPUs.", "r²SCAN single point (10 atoms, 9×9×9 k-mesh, spin-polarised): 42 s on 16 vCPUs (AMD EPYC).", "Together these used 2.0 vCPU-hours."]}}